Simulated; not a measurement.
{"formula": "WP2O7", "space_group": "Pa-3", "property": "relaxed structure and formation energy", "method": {"name": "r²SCAN+U (U = 3 eV on W)", "program": "dft", "known_error": "On oxides and halides with a U in our tests, it missed measured formation enthalpies by 0.03 eV per atom and volumes by 1% on average. Its competing phases and elements may have used one too. Put on one zero, their energies agreed within 0.13 meV per atom in nine of ten, but about one magnetic run in fifty ended in another state."}, "notes": ["The values with spin–orbit coupling rest on a further run, with no atom moved and the spins started along c. All the others leave it out.", "The hull is built from a list of measured and predicted phases of these elements, in the same method. Most of those were relaxed by a learned potential and then loosely by DFT, which in a few left the potential's cell as it was.", "The energies of the metals with a U, and of O₂, F₂ and Cl₂, each have a shift that is fitted to measured formation enthalpies.", "A label such as O1 counts that element's sites, in the structure's order.", "The formation energy is relative to W's fitted energy, black P (measured enthalpies usually start from red P or else from white P, which lies higher) and O₂'s fitted energy.", "A real form can lie above another if it is made at high pressure or temperature. DFT can also misrank two forms, as r²SCAN puts rutile above anatase, and hcp Co above bcc.", "The formation energy isn't corrected for spin–orbit coupling.", "The gap in r²SCAN+U may be too narrow, but a U on Mo or W can also open a gap in a crystal that is really a metal.", "The magnetic orders were compared without spin–orbit coupling, which is strong on W, and can change which is lowest.", "r²SCAN+U can choose the wrong magnetic order, or give one to a crystal that really has none."], "caution": "Some of these results are doubtful; see the notes after them.", "values": {"formation_energy_eV_per_atom": -2.296, "energy_above_hull_meV_per_atom": 38, "band_gap_eV": 1.79, "gap_is_direct": false, "least_direct_gap_eV": 1.85, "density_g_per_cm3": 4.17, "volume_Å3_per_atom": 14.25, "magnetic_order": "antiferromagnetic", "kind_of_order_is_decided_in_this_method": true, "net_moment_μB_per_formula_unit": 0.0, "band_gap_with_spin_orbit_eV": 1.78, "dimensions_of_bonding": 3, "is_polar": false, "nearest_neighbours_Å": {"P–O": 1.5, "W–O": 2.01}, "neighbours": {"W": "6 O at 2.01 Å [WO₆ octahedron]", "P": "4 O (3 at 1.50 and 1 at 1.58 Å)", "O1": "2 P at 1.58 Å (180° apart)", "O2": "1 P at 1.50 Å and 1 W at 2.01 Å (P–O–W 164°)"}, "lowest_mixture_of_other_formulas": [{"formula": "W2(PO4)3", "space_group": "R-3", "share_of_atoms": 0.708, "formation_energy_eV_per_atom": -2.326, "structure_is_from": "the Materials Project"}, {"formula": "WP4O12", "space_group": "C2/c", "share_of_atoms": 0.283, "formation_energy_eV_per_atom": -2.279, "structure_is_from": "the Materials Project"}, {"formula": "P", "share_of_atoms": 0.008}], "energy_above_that_mixture_meV_per_atom": -3}, "measured": ["Measured: volume 12.56 Å³/atom (diffraction)."], "structure": {"cell": {"a": 8.292}, "sites": [["W", "4a", 0, 0, 0], ["P", "8c", 0.39, 0.39, 0.39], ["O", "4b", 0.5, 0.5, 0.5], ["O", "24d", 0.0547, 0.7183, 0.4094]], "relaxed_in": "r²SCAN+U (U = 3 eV on W)", "before_relaxation": {"source": "a calculated one from the Materials Project", "space_group": "Pa-3", "cell": {"a": 8.275}, "sites": [["W", "4a", 0, 0, 0], ["P", "8c", 0.3902, 0.3902, 0.3902], ["O", "4b", 0.5, 0.5, 0.5], ["O", "24d", 0.0558, 0.7184, 0.4116]]}}, "notes_on_the_results": {"notes": ["A learned potential took the relaxation's first steps, and DFT finished it. Its relaxation looked for no distortion of lower symmetry, except any that an order of spins or orbitals brings. A separate calculation of its harmonic phonons, in the same method, gave an imaginary mode. That may mean that the crystal would distort at 0 K, but in a metal or a magnet it can also be only an error of that calculation. These values are for the structure as given.", "Through its 6 O, W shares corners with 6 P. Through its 4 O, P shares corners with 3 W and 1 P (P–O–P 180°).", "The crystal lies 38 meV per atom above another structure of this formula, one from the Materials Project in space group P2_1. That structure has a formation energy of −2.334 eV per atom and 13.9 Å³ per atom, and is listed with 20 atoms in its primitive cell. On its own mesh of k-points, that structure's gap is 2.1 eV in r²SCAN+U (a full calculation may find another magnetic order, and a gap that differs by about 1 eV).", "The relaxed crystal is itself among the listed phases, one from the Materials Project, and the Materials Project or the COD lists a sample in its space group.", "Occupations of the d shells' natural orbitals, out of 1 for each spin, with U = 3 eV on W: W, majority 0.97 × 2, 0.29 × 2, 0.22 and minority 0.28 × 2, 0.18, 0.14 × 2.", "The electrons with a U may settle in several states, and this is the lowest that a search found in this cell.", "The band gap is indirect, from a point near k = (0.49, 0, 0.22) to Γ. The least direct gap lies at X. Here k is in the reciprocal axes of the conventional cell."]}, "run_times": {"relaxation_and_ground_state": ["The learned potential PET-MAD, first guess at the structure, which DFT may not use (40 atoms): 17 s on 4 vCPUs (AMD EPYC).", "r²SCAN+U single point, 4 runs (40 atoms, spin-polarised): from 13 s (3×3×3 k-mesh, light settings) to 25 s (3×3×3 k-mesh) on 4 vCPUs (AMD EPYC), summing to 71 s.", "r²SCAN+U single point, 7 runs (spin-polarised): from 10 s (40 atoms, 3×3×3 k-mesh, light settings) to 49 s (40 atoms, 5×5×5 k-mesh) on 16 vCPUs (AMD EPYC), summing to 2.7 min.", "r²SCAN+U search for the lowest filling of the orbitals, 2 runs (40 atoms, 4 k-points, spin-polarised, light settings): 25 s to 14 min each on 4 vCPUs (AMD EPYC).", "r²SCAN+U relaxation (40 atoms, 3×3×3 k-mesh, spin-polarised, 6 steps): 18 s on 16 vCPUs (AMD EPYC).", "r²SCAN+U single point (40 atoms, 3×3×3 k-mesh, light settings): 11 s on 4 vCPUs (AMD EPYC).", "r²SCAN+U single point with band energies, 3 runs (40 atoms, spin-polarised): from 28 s (3×3×3 k-mesh, bands at 15 k-points) to 1.8 min (5×5×5 k-mesh, bands at 109 k-points) on 16 vCPUs (AMD EPYC), summing to 3.8 min.", "r²SCAN+U+SOC single point with band energies (40 atoms, 3×3×3 k-mesh, bands at 15 k-points): 6.1 min on 16 vCPUs (AMD EPYC).", "Together these used 4.5 vCPU-hours."]}}